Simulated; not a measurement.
{"formula": "Zr2TaRh", "space_group": "P4/mmm", "property": "relaxed structure and formation energy", "method": {"name": "r²SCAN", "program": "dft", "known_error": "On alloys and other crystals with few anions or none in our tests, it missed measured formation enthalpies by 0.05 eV per atom and volumes by 1.5% on average. Its competing phases and elements may have used any of our builds. Put on one zero, their energies agreed within 0.13 meV per atom in nine of ten, but about one magnetic run in fifty ended in another state."}, "notes": ["A learned potential took the relaxation's first steps, and DFT finished it. No distortion of lower symmetry was looked for, except any that an order of spins or orbitals brings, so the crystal may be unstable against one.", "The values with spin–orbit coupling rest on a further run, with no atom moved. All the others leave it out.", "The hull is built from a list of measured and predicted phases of these elements, in the same method. Most of those were relaxed by a learned potential and then loosely by DFT, which in a few left the potential's cell as it was.", "In our tests the cohesive energies of 22 transition metals missed by 0.4 eV per atom on average, and a compound carries its elements' errors in proportion.", "The states at the Fermi level are averaged over about 0.1 eV.", "The formation energy is relative to ω-Zr (lower in r²SCAN than its usual form), bcc Ta and fcc Rh.", "Our list of phases has no other structure of this formula, so none was compared."], "values": {"formation_energy_eV_per_atom": -0.388, "energy_above_hull_meV_per_atom": 58, "cohesive_energy_eV_per_atom": 6.58, "band_gap_eV": 0.0, "states_at_fermi_level_per_eV_per_atom": 0.76, "unenhanced_sommerfeld_coefficient_mJ_per_K2_per_mol_of_atoms": 1.78, "density_g_per_cm3": 10.23, "volume_Å3_per_atom": 18.93, "magnetic_order": "none", "formation_energy_with_spin_orbit_eV_per_atom": -0.39, "band_gap_with_spin_orbit_eV": 0.0, "states_at_fermi_level_with_spin_orbit_per_eV_per_atom": 0.75, "dimensions_of_bonding": 3, "is_polar": false, "nearest_neighbours_Å": {"Zr–Rh": 2.85, "Zr–Ta": 2.97}, "neighbours": {"Zr": "4 Rh at 2.85 Å, 4 Ta at 2.97 Å and 6 Zr (1 at 3.28, 4 at 3.29 and 1 at 3.70 Å)", "Ta": "8 Zr at 2.97 Å and 4 Ta at 3.29 Å", "Rh": "8 Zr at 2.85 Å and 4 Rh at 3.29 Å"}, "shortest_distances_of_other_pairs_Å": {"Ta–Rh": 3.49}, "lowest_mixture_of_other_formulas": [{"formula": "Zr2Ta3Rh", "space_group": "P6_3/mmc", "share_of_atoms": 0.5, "formation_energy_eV_per_atom": -0.301, "structure_is_by_analogy": true}, {"formula": "Zr2Rh", "space_group": "I4/mmm", "share_of_atoms": 0.5, "formation_energy_eV_per_atom": -0.591, "structure_is_by_analogy": true}], "energy_above_that_mixture_meV_per_atom": 58}, "structure": {"cell": {"a": 3.294, "c": 6.98}, "sites": [["Zr", "2g", 0, 0, 0.2652], ["Ta", "1c", 0.5, 0.5, 0], ["Rh", "1d", 0.5, 0.5, 0.5]], "relaxed_in": "r²SCAN", "before_relaxation": {"source": "a calculated one from the Alexandria database", "space_group": "P4/mmm", "cell": {"a": 3.314, "c": 6.992}, "sites": [["Zr", "2g", 0, 0, 0.2639], ["Ta", "1c", 0.5, 0.5, 0], ["Rh", "1d", 0.5, 0.5, 0.5]]}}, "notes_on_the_results": {"notes": ["The Zr₂Rh in the mixture lies 7 meV per atom below a measured form, which is in space group I4/mcm (COD 1524522).", "No lower state came from starting with parallel or opposed spins."]}, "run_times": {"relaxation_and_ground_state": ["The learned potential PET-MAD, first guess at the structure, which DFT may not use (4 atoms): 12 s on 4 vCPUs (Intel Xeon).", "r²SCAN single point, 17 runs: from 5 s (4 atoms, 432 k-points, light settings) to 19 s (8 atoms, 216 k-points, spin-polarised, light settings) on 4 vCPUs (AMD EPYC), summing to 2.7 min.", "r²SCAN relaxation (4 atoms, 486 k-points, 4 steps): 8 s on 4 vCPUs (AMD EPYC).", "r²SCAN relaxation (4 atoms, 2,744 k-points, 5 steps): 10 s on 16 vCPUs (AMD EPYC).", "r²SCAN single point with band energies (4 atoms, 576 k-points, bands at 270 k-points): 8 s on 4 vCPUs (AMD EPYC).", "r²SCAN single point with density of states (4 atoms, 2,000 k-points): 16 s on 4 vCPUs (AMD EPYC).", "r²SCAN+SOC single point with density of states (4 atoms, 2,000 k-points): 14 s on 16 vCPUs (AMD EPYC).", "Together these used 20 vCPU-minutes."]}}